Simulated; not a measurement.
{"formula": "Ag2ZnSiSe4", "space_group": "I-4", "property": "band gap under pressure", "method": {"name": "r²SCAN, from cells of slightly less and more volume with the shape and atoms relaxed, at 0 K", "program": "dft", "known_error": "In our tests of r²SCAN on nine mostly stiff crystals without moments, the gap's dE/d ln V was on average 1.0 eV from the measured one and its dE/dP 7 meV per GPa, though a soft crystal's error per GPa can be many times that."}, "notes": ["The remaining notes are on the crystal's structure and ground state.", "r²SCAN puts Cu's and Ag's filled d levels too high, so such a compound's gap is typically 0.6 to 1.1 eV too narrow, and can close."], "structure": {"cell": {"a": 5.981, "c": 10.79}, "sites": [["Ag", "2a", 0, 0, 0], ["Ag", "2c", 0, 0.5, 0.25], ["Zn", "2b", 0, 0, 0.5], ["Si", "2d", 0, 0.5, 0.75], ["Se", "8g", 0.2096, 0.2645, 0.6295]], "relaxed_in": "r²SCAN", "starting_structure": "a calculated one, made by putting other elements into a structure from the Materials Project or the Crystallography Open Database and relaxing it with the learned potential PET-OMat"}, "values": {"gap_slope_with_pressure_meV_per_GPa": 52.9, "gap_slope_with_log_volume_eV": -3.05, "least_direct_gap_slope_with_log_volume_eV": -2.89, "hydrostatic_bulk_modulus_GPa": 57.6}, "ground_state": {"method": "r²SCAN", "program": "dft", "energy_above_hull_meV_per_atom": 6, "band_gap_eV": 1.4, "magnetic_order": "none"}, "notes_on_the_results": {"notes": ["With 2% less and more volume (steps of 0.02 in ln V), and the shape and atoms relaxed, the pressure changes by +1.21 and −1.10 GPa, which is a bulk modulus of 57.6 GPa. Each 1% of volume changes a by 0.27% and c by 0.47%.", "The r²SCAN gap changes by +59 meV when squeezed and by −63 meV when stretched, so dE/d ln V is −3.05 eV and dE/dP is 52.9 meV per GPa.", "The least direct gap changes by +59 meV when squeezed and by −57 meV when stretched, so its dE/d ln V is −2.89 eV and its dE/dP is 50.2 meV per GPa."]}, "run_times": {"this_property": ["r²SCAN relaxation in a fixed cell, 7 runs (8 atoms, 200 k-points): from 8 s (1 step) to 29 s (3 steps) on 16 vCPUs, summing to 2.0 min.", "r²SCAN single point with band energies, 3 runs (8 atoms, 4×4×4 k-mesh): from 23 s (bands at 44 k-points) to 24 s (bands at 45 k-points) on 4 vCPUs (Intel Xeon), summing to 71 s.", "Together these used 36 vCPU-minutes."]}}